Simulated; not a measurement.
{"formula": "InTiNbO6", "space_group": "P-31c", "property": "Bader charges", "method": {"name": "r²SCAN, with Bader's analysis of the density", "program": "our DFT code", "known_error": "In our tests on over 100 crystals, our DFT code's and VASP's mean charges of an element differed by 0.01 e in the median, and by about 0.3 e at most, in perchlorates, where our DFT code's match a calculation with all the electrons."}, "notes": ["A Bader charge is not an oxidation state: in a salt it's usually smaller, and in an alloy it also counts how the atoms share the space.", "Our own script averages the atoms' charges, and gives any maximum of the density on a bond between two like atoms of a non-metal or metalloid to those atoms.", "The remaining notes are on the crystal's structure and ground state.", "In a wide-gap oxide of Ti, V, Nb, Ta, Mo or W, the gap in r²SCAN is typically 0 to 15% below the measured edge of absorption, by our tests."], "values": {"mean_charges_e": {"In": 2.07, "Ti": 2.34, "Nb": 2.87, "O": -1.21}, "mean_basin_volumes_Å3": {"In": 11.8, "Ti": 6.8, "Nb": 8.8, "O": 12.9}}, "structure": {"cell": {"a": 5.138, "c": 9.151}, "sites": [["In", "2b", 0, 0, 0], ["Ti", "2c", "1/3", "2/3", 0.25], ["Nb", "2d", "2/3", "1/3", 0.25], ["O", "12i", 0.0037, 0.3544, 0.1351]], "relaxed_in": "r²SCAN", "starting_structure": "a calculated one from the Alexandria database"}, "ground_state": {"method": "r²SCAN", "program": "our DFT code", "energy_above_hull_meV_per_atom": 43, "magnetic_order": "none"}, "run_times": {"this_property": ["Our DFT code, r²SCAN single point with Bader charges (18 atoms, 256 k-points): 20 s on 4 vCPUs (AMD EPYC)."]}}